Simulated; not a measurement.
{"formula": "Ta3Mo", "space_group": "Cmmm", "property": "electric field gradients and quadrupole couplings", "method": {"name": "r²SCAN", "program": "dft", "known_error": "In our tests on 74 crystals, 83 quadrupole couplings of various elements lay typically 10% from the measured ones, and within 25% four times in five, though small ones can be far off."}, "notes": ["The gradients are for atoms at rest. Vzz is the tensor's principal value of largest size. A coupling is the size of eQVzz/h, for the isotope's tabulated quadrupole moment Q (Stone, IAEA, INDC(NDS)-0833, 2021). A site's number counts its element's sites in the structure's order.", "Spin–orbit coupling is left out, which can move the gradients at and beside Ta. In our tests it moved some heavy elements' by next to nothing, and Bi's in Bi₂Se₃ by over half."], "caution": "Some of these results are doubtful; see the notes after them.", "values": {"sites": {"Ta1": {"Vzz_1e21_V_per_m2": -3.44, "asymmetry": 0.8, "isotope": "181Ta", "quadrupole_coupling_size_MHz": 264, "highest_NQR_line_MHz": 52.7}, "Ta2": {"Vzz_1e21_V_per_m2": 1.77, "asymmetry": 0.82, "isotope": "181Ta", "quadrupole_coupling_size_MHz": 136, "highest_NQR_line_MHz": 27.0}, "Ta3": {"Vzz_1e21_V_per_m2": 2.91, "asymmetry": 0.7, "isotope": "181Ta", "quadrupole_coupling_size_MHz": 223, "highest_NQR_line_MHz": 45.3}, "Mo": {"Vzz_1e21_V_per_m2": -0.75, "asymmetry": 0.55, "Vzz_axis": "along a", "isotope": "95Mo", "quadrupole_coupling_size_MHz": 0.401, "highest_NQR_line_MHz": 0.114}}}, "structure": {"cell": {"a": 6.586, "b": 12.992, "c": 3.245}, "sites": [["Ta", "4e", 0.25, 0.25, 0], ["Ta", "4g", 0.2358, 0, 0], ["Ta", "4j", 0, 0.379, 0.5], ["Mo", "4j", 0, 0.128, 0.5]], "relaxed_in": "r²SCAN", "starting_structure": "a calculated one from the Alexandria database"}, "ground_state": {"method": "r²SCAN", "program": "dft", "energy_above_hull_meV_per_atom": 30, "magnetic_order": "none"}, "notes_on_the_results": {"notes": ["At Mo, a coarser mesh of k-points changes the gradient by 9%.", "By Löwdin's projections, Mo's d orbitals hold 5.41 electrons, and dxy + dx²−y² − (dxz + dyz)/2 − dz² is +0.01, with z along the axis of Vzz. These counts move charge from anions to cations, so they compare only between sites with like neighbours, and to about 0.03 electron. A positive imbalance makes Vzz more positive, but uneven p orbitals, which aren't counted, often outweigh it.", "At Ta1, Ta2 and Ta3, a coarser mesh of k-points may change the gradient by up to a quarter, or by 0.04 × 10²¹ V/m² where it is small.", "Where the asymmetry is near 1, Vzz's sign and axis say little.", "The remaining notes are on the crystal's structure and ground state.", "Another structure of this formula, one from Alexandria in space group Immm, lies 22 meV per atom below the crystal."]}, "run_times": {"this_property": ["r²SCAN single point with electric field gradients, 2 runs (8 atoms): 17 s (1,320 k-points) and 27 s (3,000 k-points) on 16 vCPUs (Intel Xeon).", "r²SCAN single point (8 atoms, 648 k-points): 26 s on 4 vCPUs (Intel Xeon).", "Together these used 13 vCPU-minutes."]}}